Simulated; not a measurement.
{"formula": "Gd2YNi3Al3", "space_group": "Amm2", "property": "magnetic ground state among collinear orders", "method": {"name": "r²SCAN", "program": "dft", "known_error": "On compounds whose moments are Gd's in our tests, it told rightly whether a magnet has a net moment or is an antiferromagnet in 74 of 88, and gave a net moment to 14 of the 68 antiferromagnets. Its competing phases and elements may have used any of our builds. Put on one zero, their energies agreed within 0.13 meV per atom in nine of ten, but about one magnetic run in fifty ended in another state."}, "notes": ["The moments are spins alone, and a site's is that within a sphere whose radius is about 0.4 of its atom's shortest bond.", "A label such as Ni1 counts that element's sites, in the structure's order.", "r²SCAN can choose the wrong magnetic order in a metal."], "caution": "Some of these results are doubtful; see the notes after them.", "values": {"magnetic_order": "antiferromagnetic", "kind_of_order_is_decided_in_this_method": true, "net_moment_μB_per_formula_unit": 0.0, "site_moments_μB": {"Gd": [7.11, -7.11], "Ni1": [0.07, -0.07]}, "list_of_orders": [{"order": "the ground state's order (spins opposed in all of the Gd–Gd pairs at 3.57 Å, all at 3.98 Å and none at 5.00 Å)", "energy_meV_per_magnetic_atom": -8.8}, {"order": "parallel spins", "energy_meV_per_magnetic_atom": 0}, {"order": "spins opposed in none of the Gd–Gd pairs at 3.57 Å, none at 3.98 Å and all at 5.00 Å", "energy_meV_per_magnetic_atom": 2.6}, {"order": "spins opposed in none of the Gd–Gd pairs at 3.57 Å, all at 3.98 Å and all at 5.00 Å", "energy_meV_per_magnetic_atom": 4.0}]}, "structure": {"cell": {"a": 3.983, "b": 11.979, "c": 6.864}, "sites": [["Gd", "4d", 0, 0.2085, 0], ["Y", "2a", 0, 0, 0.3745], ["Ni", "2a", 0, 0, 0.7925], ["Ni", "4e", 0.5, 0.1675, 0.2915], ["Al", "2b", 0.5, 0, 0.0235], ["Al", "4e", 0.5, 0.1148, 0.6741]], "relaxed_in": "r²SCAN", "starting_structure": "a calculated one from the Open Quantum Materials Database"}, "ground_state": {"method": "r²SCAN", "program": "dft", "energy_above_hull_meV_per_atom": 6}, "notes_on_the_results": {"notes": ["By their coarse meshes of k-points, the list's energies can be several meV off.", "Spins are opposed in all of the Gd–Gd pairs at 3.57 Å and in all at 3.98 Å. The spins form alternating (102) layers, 2.6 Å apart.", "This is the lowest state found from nine collinear starts. The list's distances and energies, per Gd, are from rougher runs with fewer k-points, on the structure relaxed from parallel spins. With the full k-points, and relaxed only where that promised a gain, this state lies 6.4 meV per Gd below parallel spins. Relaxing this order promised next to no gain, so its structure is the one to which the parallel start relaxed. The list leaves out further states, from +4.4 up."]}}